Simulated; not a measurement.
{"formula": "Na2NpTeO7", "space_group": "Ama2", "property": "magnetic ordering temperature, exchange couplings and magnons", "method": {"name": "r²SCAN fit to collinear orders' energies, with a classical Monte Carlo", "program": "The DFT code and UppASD 6.0.2", "known_error": "Our tests had too few crystals with such spins to give its error."}, "notes": ["These values belong to the calculated collinear order, which may well not be the real one, and another order would have others.", "The couplings are from the energies of collinear orders, with the relaxed crystal held. 16 runs were made, in cells of up to 44 atoms. The k-meshes have 18 to 36 points.", "The Curie–Weiss temperature is much rougher than an ordering temperature, and can have the wrong sign where couplings compete.", "With the same couplings, quantum spins S would have mean-field and Curie–Weiss temperatures (S + 1)/S times as large as these classical ones.", "The remaining notes are on the crystal's structure and ground state.", "A partly filled 5f shell has several states in r²SCAN, and a calculation can end in one that is up to 0.1 eV per atom above the lowest, with another gap and another ranking of the magnetic orders.", "The ground state's moments on neptunium are the spins alone, without the orbital moments that spin–orbit coupling brings. The real moments on neptunium, and their order, may be quite different, or they may vanish.", "r²SCAN puts the filled 5f levels of neptunium too high and the empty ones too low, so the real gap may be much wider than r²SCAN's, as it was by 1.5 to 2 eV in our tests of three dioxides.", "With spin–orbit coupling a gap in r²SCAN is usually too narrow, so it needn't be nearer the real one than the gap without.", "r²SCAN can choose the wrong magnetic order, or give one to a crystal that really has none."], "caution": "Some of these results are doubtful; see the notes after them.", "values": {"neel_temperature_K": null}, "structure": {"cell": {"a": 7.505, "b": 10.394, "c": 7.507}, "sites": [["Na", "4a", 0, 0, 0], ["Na", "4b", 0.25, 0.23, 0.2677], ["Np", "4b", 0.25, 0.2397, 0.7554], ["Te", "4a", 0, 0, 0.5242], ["O", "4b", 0.25, 0.0533, 0.529], ["O", "4b", 0.25, 0.1512, 0.9673], ["O", "4b", 0.25, 0.3285, 0.5466], ["O", "8c", 0.0168, 0.3711, 0.2017], ["O", "8c", 0.0454, 0.3785, 0.84]], "relaxed_in": "r²SCAN", "starting_structure": "a guess, made by putting other elements into another crystal's structure, and relaxing or resizing it with learned potentials"}, "ground_state": {"method": "r²SCAN", "program": "dft", "energy_above_hull_meV_per_atom": 0, "magnetic_order": "antiferromagnetic", "kind_of_order_is_decided_in_this_method": false}, "notes_on_the_results": {"notes": ["Because of the f moments of Np, none of the figures below is given as a value.", "They are fitted to E = −Σ J e·e over pairs of unit vectors, so a positive J favours parallel spins. There are 7 couplings, out to 7.5 Å, which take in those of longer bonds. Of the couplings, 3 are too small to tell from none, and taken as none. The fit misses the energies by 0.00 meV per spin, where those energies span 0.41 meV per spin. The spins are Np 1.0 μB, by the orders' net moments. Spin–orbit coupling is left out, and the functional describes the f moments of Np badly, so what follows may be far from the truth.", "The chief couplings in meV, each with the first atom's number of such neighbours and how their spins lie: Np–Np +0.01 (4 at 5.31 Å, opposed), −0.05 (2 at 6.24 Å, opposed), +0.01 (2 at 6.41 Å, parallel), −0.14 (2 at 6.58 Å, opposed).", "All of one atom's couplings add up to: Np +0.34 meV. In such a sum each counts as positive where it favours this order. In the model, parallel spins lie 0.33 meV per spin above this order, with the structure held.", "Cooled in UppASD, the model ends in another collinear order, 0.03 meV per spin below this order. That gain is 15.4% of the cooled state's energy. In that state the Np–Np pairs at 5.31 Å that are opposed in this order have a mean cosine of +1.00, and the Np–Np pairs at 6.41 Å that are parallel in this order have a mean cosine of −1.00.", "In a classical Monte Carlo (UppASD) the cooled state orders at 0.92 K, against 1.5 K in mean field. That state isn't the collinear order that was calculated. The Curie–Weiss temperature is −1.2 K for these classical spins.", "The remaining notes are on the crystal's structure and ground state.", "The magnetic order is undecided, since the lowest states are too close to rank with confidence.", "The gap depends on the order: in r²SCAN and on the same k-points, another state, with a net moment of 1.0 μB per formula unit, has a gap that is 0.06 eV narrower."]}, "run_times": {"this_property": ["r²SCAN single point, 2 runs (22 atoms, 36 k-points, spin-polarised): 1.7 to 2.3 min each on 4 vCPUs (Intel Xeon).", "r²SCAN single point, 14 runs (44 atoms, spin-polarised): from 41 s to 2.6 min (both of those: 24 k-points) on 16 vCPUs, summing to 18 min.", "UppASD, classical Heisenberg Monte Carlo temperature scan with the model's ground state (2 spins and 10 couplings per cell, supercells of some thousands of spins): 25 s on 16 vCPUs (AMD EPYC).", "Together these used 5.1 vCPU-hours."]}}